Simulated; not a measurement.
{"formula": "CaBe13", "space_group": "Fm-3c", "property": "Bader charges", "method": {"name": "r²SCAN, with Bader's analysis of the density", "program": "our DFT code", "known_error": "In our tests on over 100 crystals, our DFT code's and VASP's mean charges of an element differed by 0.01 e in the median, and by about 0.3 e at most, in perchlorates, where our DFT code's match a calculation with all the electrons."}, "notes": ["Sites are numbered by element in the order of the structure's list, and are given only where an element's atoms differ by 0.05 e or more.", "A Bader charge is not an oxidation state: in a salt it's usually smaller, and in an alloy it also counts how the atoms share the space.", "Our own script averages the atoms' charges, and gives any maximum of the density on a bond between two like atoms of a non-metal or metalloid to those atoms.", "Electrons between the atoms, as in an electride, count as an atom's unless the density has a maximum there."], "structure": {"cell": {"a": 10.247}, "sites": [["Ca", "8a", 0.25, 0.25, 0.25], ["Be", "8b", 0, 0, 0], ["Be", "96i", 0, 0.1119, 0.1766]], "relaxed_in": "r²SCAN", "starting_structure": "a calculated one from the Materials Project"}, "values": {"mean_charges_e": {"Ca": 1.33, "Be": -0.1}, "charges_of_unlike_sites_e": {"Be1": -6.39, "Be2": 0.42}, "mean_basin_volumes_Å3": {"Ca": 12.4, "Be": 9.4}}, "ground_state": {"method": "r²SCAN", "program": "our DFT code", "energy_above_hull_meV_per_atom": 0, "magnetic_order": "none"}, "run_times": {"this_property": ["Our DFT code, r²SCAN single point with Bader charges (28 atoms, 7×7×7 k-mesh): 5.7 min on 4 vCPUs (AMD EPYC)."]}}